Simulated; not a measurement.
{"formula": "NH4LiPO3F", "space_group": "P2_1/c", "property": "effective masses", "method": {"name": "r²SCAN+rVV10 without spin–orbit coupling or phonons, as the bare bands' conductivity masses, averaged over each edge's carriers at 300 K", "program": "The DFT code and BoltzTraP2 26.3.1", "known_error": "We have no test on bands as narrow as its holes', whose masses depend strongly on the functional, and whose real carriers often hop as small polarons, while in our tests the electrons' masses of 12 semiconductors were 8% off HSE06's."}, "notes": ["The layers lie in the ab plane.", "A carrier's mass is the harmonic mean over directions.", "The distance to the next band is the least at one k-point, among the states within 0.1 eV of the edge.", "A density-of-states mass gives the effective density of states at 300 K, and can lie under the conductivity mass where a band isn't parabolic.", "Values are capped at 50 mₑ. A heavier mass is only rough, and the interpolation's noise can make it far too light.", "The remaining notes are on the crystal's structure and ground state.", "The gap in r²SCAN+rVV10 is typically 20 to 30% too narrow, by our tests."], "structure": {"cell": {"a": 5.47, "b": 4.935, "c": 14.084, "beta": 91.36}, "sites": [["Li", "4e", 0.1835, 0.0601, 0.2459], ["P", "4e", 0.297, 0.5653, 0.1429], ["O", "4e", 0.1269, 0.0714, 0.7106], ["O", "4e", 0.2409, 0.6365, 0.6257], ["O", "4e", 0.4335, 0.012, 0.3397], ["N", "4e", 0.24, 0.5439, 0.4225], ["H", "4e", 0.0602, -0.0053, 0.9029], ["H", "4e", 0.2548, -0.0601, 0.9955], ["H", "4e", 0.3025, 0.7209, 0.3912], ["H", "4e", 0.3407, 0.1172, 0.8991], ["F", "4e", 0.2396, 0.0733, 0.5424]], "relaxed_in": "r²SCAN+rVV10", "starting_structure": "a measured one from the Crystallography Open Database"}, "values": {"electron_mass_mₑ": 0.53, "electron_masses_by_direction_mₑ": {"at 25° from the normal to the bc plane": 0.52, "along b": 0.53, "at 4° from [10−1]": 0.54}, "electron_mass_within_layers_mₑ": 0.53, "electron_density_of_states_mass_mₑ": 0.53, "effective_density_of_conduction_states_at_300_K_per_cm3": 9.7e+18, "conduction_bottom_at": "Γ", "distance_to_the_next_conduction_band_eV": 0.62, "hole_mass_mₑ": 27, "hole_masses_by_direction_mₑ": {"at 16° from the normal to the bc plane": 14, "along b": 35, "at 16° from c": "over 50"}, "hole_mass_within_layers_mₑ": 22, "hole_density_of_states_mass_mₑ": 18, "effective_density_of_valence_states_at_300_K_per_cm3": 2e+21, "valence_top_at": "Γ", "distance_to_the_next_valence_band_eV": 0.0}, "ground_state": {"method": "r²SCAN+rVV10", "program": "dft", "energy_above_hull_meV_per_atom": 0, "magnetic_order": "none"}, "notes_on_the_results": {"notes": ["Holes, whose edge lies at Γ: 14.5 mₑ at 16° from the normal to the bc plane, 35.3 along b and 63 at 16° from c, with a harmonic mean of 26.5. Within the layers the mass runs from 15.5 mₑ along a to 35.3 along b, with a harmonic mean of 21.6. Their density-of-states mass, with all bands and valleys, is 18.5 mₑ. At the edge's own wavevector, the next band lies 0.04 eV lower. Among the states within 0.1 eV of the edge, that vertical distance falls to zero."]}, "run_times": {"this_property": ["r²SCAN+rVV10 single point with band energies, 6 runs (44 atoms, 32 k-points): from 8 s (bands at 19 k-points) to 42 s (bands at 320 k-points) on 16 vCPUs (AMD EPYC), summing to 2.1 min.", "BoltzTraP2, band interpolation and Boltzmann transport (44 atoms, 8 bands, 392 irreducible k-points): 21 s on 4 vCPUs (AMD EPYC).", "Together these used 36 vCPU-minutes."]}}